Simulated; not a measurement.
{"formula": "Rb2MoO2F4", "space_group": "Ama2", "property": "point defect", "of": {"defect": "interstitial F"}, "method": {"name": "r²SCAN supercell at one k-point, searched from several starting structures in PBEsol, relaxed in VASP, given its energies by single points in our DFT code, corrected for its size, and set against HSE06's band edges", "program": "VASP 6.6.1 for the supercells' structures, with our DFT code for their energies, our DFT code for the band edges and the permittivity, and pydefect 0.10.1 for the correction", "known_error": "This sort of defect wasn't checked systematically, but donors' levels deeper than 0.1 eV were 0.4 eV from measured ones on average, and anion vacancies' 0.6 eV; formation energies were 0.5 eV off for Schottky and Frenkel pairs, nearly all in halides, and a like calculation of neutral oxygen vacancies was 0.8 eV off. All those tests but the oxygen vacancies' had VASP's energies for the supercells, and not our DFT code's. The cells weren't relaxed again in our DFT code, which would usually change the energies only slightly. A capture's relaxation and emission peak are more sensitive to that."}, "notes": ["Charges from +1 to −1 were calculated, in a supercell of 72 atoms whose images lie 10.4 Å apart. There, at one mean-value k-point, away from Γ, VASP relaxed nine defect structures with PBEsol, and then, with r²SCAN, the best at each charge that the defect held. A relaxation stops, often at its first step in the second functional, once it is predicted to gain under 4 meV more in the first or 8 meV in the second, and that gain is counted. One that runs out of steps may have up to 50 meV left. The size correction (after Kumagai and Oba) uses a static permittivity of 6.1 to 7.8 by axis.", "The remaining notes are on the crystal's structure and ground state.", "In a wide-gap oxide of Ti, V, Nb, Ta, Mo or W, the gap in r²SCAN is typically 0 to 15% below the measured edge of absorption, by our tests."], "caution": "Some of these results are doubtful; see the notes after them.", "values": {"host_band_gap_eV": 5.11, "stable_charges": [1, 0, -1], "transition_levels": [{"charges": "+1/0", "above_valence_band_eV": 1.0, "below_conduction_band_eV": 4.12}, {"charges": "0/-1", "above_valence_band_eV": 2.76, "below_conduction_band_eV": 2.35}], "formation_energy_with_fermi_level_at_valence_band_top_eV": {"+1": 0.84, "0": 1.84, "-1": 4.6}, "formation_energy_with_fermi_level_in_mid_gap_eV": 1.84, "growth_for_these_energies": {"favours_the_defect": "most", "chemical_potentials_from_elements_at_0_K_eV": {"F": -2.22}, "in_equilibrium_with": ["O₂ gas at 1000 K and 1 bar", "solid Rb₂MoF₇ (structure by analogy)"]}, "opposite_growth": {"chemical_potentials_from_elements_at_0_K_eV": {"F": -3.35}, "in_equilibrium_with": ["solid RbF from the Materials Project", "solid Rb₃Mo₂O₄F₅ (structure by analogy)"], "adds_to_formation_energy_eV": 1.13}, "unpaired_electrons": {"+1": 0, "0": 1, "-1": 0}, "capture_of_a_carrier": {"charge_before": -1, "captures": "hole", "zero_phonon_line_eV": 2.76, "relaxation_energy_eV": null, "mean_phonon_energy_meV": null, "huang_rhys_factor": null, "classical_barrier_to_nonradiative_capture_eV": null, "emission_peak_if_radiative_eV": null, "emission_width_at_300_K_eV": null}}, "structure": {"cell": {"a": 7.06, "b": 14.106, "c": 6.044}, "sites": [["Rb", "4b", 0.25, 0.0475, 0], ["Rb", "4b", 0.25, 0.2282, 0.4877], ["Mo", "4b", 0.25, 0.385, 0.0106], ["O", "8c", 0.0619, 0.3839, 0.1918], ["F", "4b", 0.25, 0.018, 0.458], ["F", "4b", 0.25, 0.2475, 0.974], ["F", "8c", 0.0694, 0.378, 0.7449]], "relaxed_in": "r²SCAN", "starting_structure": "a calculated one from the Materials Project"}, "ground_state": {"method": "r²SCAN", "program": "our DFT code", "energy_above_hull_meV_per_atom": 0, "magnetic_order": "none"}, "notes_on_the_results": {"notes": ["Aligned by the mean electrostatic potential, HSE06's valence-band top lies 0.81 eV below r²SCAN's, and its conduction-band bottom 0.44 eV above r²SCAN's, whose gap is 3.86 eV with the supercell's settings. Unless it is said below, a deep level stays put while those edges move, so its depth changes by that edge's shift.", "The formation energies and levels are from single points in our DFT code with r²SCAN, at the same k-point, on the structures that VASP relaxed: the perfect cell's and the defect's at charges of +1, 0 and −1. The elements' energies are our DFT code's too, as the chemical potentials are. The structures, the spins, the orbitals that decide which states count and the relaxation that follows a capture are VASP's. So are r²SCAN's own gap and band edges above, and the energy by which the perfect crystal traps a carrier, which therefore compares only roughly with the energies here.", "At a charge of −1, it has 1 Mo at 2.06 Å, 1 F at 2.27 Å, 1 O at 2.36 Å and 3 Rb at 2.67 to 2.80 Å, and one F atom has moved 1.1 Å away from it. At a charge of 0, with one unpaired electron and 73% of the atoms' spin on one O, it has 1 Mo at 1.98 Å, 1 O at 2.14 Å, 1 F at 2.33 Å and 2 Rb at 2.69 to 2.79 Å, and one F atom has moved 1.0 Å away from it. At a charge of +1, it has 1 O at 1.44 Å.", "From its element at 0 K, whatever else that would form, it costs 2.22 eV less.", "At a charge of −1 the defect can capture a hole from the valence-band top, which frees 2.76 eV. The energy that the atoms then give to phonons is uncertain, since before they move the captured carrier may lie partly in a band, so it isn't given, and nor is what follows from it. Any error in HSE06's gap passes into these energies. The hole is taken from its band's edge, though by this method it first traps itself in this crystal, by 1.18 eV, which would lower the zero-phonon line by as much.", "F₂ and O₂ are taken as no richer than at 1000 K and 1 bar, and all else is at 0 K. With the Fermi level less than 0.51 eV below the conduction-band bottom its energy is below zero, so it would form until it had pushed the Fermi level back.", "By this method, the last hole at a charge of +1 is bound hardly more deeply, if at all, than one that traps itself in the perfect crystal, which gains 1.18 eV with its self-interaction avoided. So it may belong or pass to the host, and that charge may not be stable. Each charge's spin was chosen at a k-point that splits degenerate levels, and in PBEsol unless another came close there, so a higher one may be the true one. Only its likeliest places were calculated, so a lower one may have been missed. Only the nearest neighbours are listed, so longer bonds may be left out. In such a compound of Mo, HSE06's gap may be too wide as well as too narrow, and the levels' depths err with it. The edges' error also passes into the formation energies of charged states, and of those with a shallow or localised carrier.", "Another form of this crystal is 1 meV per atom lower, so this one may be unstable to a distortion that this supercell can't hold."]}, "run_times": {"this_property": ["Our DFT code, r²SCAN single point (18 atoms, 36 k-points): 19 s on 4 vCPUs (Intel Xeon).", "Our DFT code, HSE06 single point with band energies (18 atoms, 3×3×3 k-mesh, bands at 2 k-points): 37 s on 16 vCPUs (AMD EPYC).", "Our DFT code, r²SCAN single point with band energies (18 atoms, 72 k-points, bands at 4 k-points): 32 s on 4 vCPUs (Intel Xeon).", "Our DFT code, r²SCAN DFPT Γ-point phonons, permittivity and Born charges with their ground state (18 atoms, 36 k-points, further k-points of its own for the field's response): 31 s on 16 vCPUs (AMD EPYC).", "pydefect, finite-size charge corrections, 10 runs: 2 to 4 s each on 4 vCPUs (Intel Xeon), summing to 30 s.", "Our DFT code, r²SCAN single point, 4 runs (1 k-point): from 19 s (73 atoms, charged cell) to 61 s (72 atoms) on 4 vCPUs (Intel Xeon), summing to 2.3 min.", "Its runs, timed or not, include those on the perfect crystal, and any on an element, but not those behind its hull of competing phases."]}}